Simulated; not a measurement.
{"conductor": "Rh (fcc)", "boundary": "Σ3 (111)[1-10] symmetric tilt boundary (the coherent twin)", "disorientation_deg": 60, "series": ["The resistance of grain boundaries in Rh (fcc): symmetric tilt about [1-10]", "The resistance of grain boundaries in Rh (fcc): symmetric tilt about [11-2]", "The resistance of grain boundaries in Rh (fcc): twist on (111)", "The resistance of grain boundaries in Rh (fcc): the misorientation of the (111) twin, on other planes through [1-10]", "The resistance of the Σ3 (111)[1-10] symmetric tilt boundary in cubic conductors"], "method": "Landauer transmission at zero bias between two semi-infinite perfect crystals, from plane-wave PAW DFT in our DFT code, in r²SCAN, PBEsol and LAK (the meta-GGA of Lebeda, Aschebrock and Kümmel), all on one structure. The junction's potential comes from a slab of 23 atoms, with about 15 Å or more of each crystal, k-points that span 38 Å or more, a Gaussian smearing of 0.1 eV and no search for lower electronic states. The program then solved that slab again with Fermi–Dirac occupations at 300 K, on k-points that it chose for an error of 1% in the resistance (217 inequivalent ones in r²SCAN, where the table of runs counts the first run's). Each crystal's potential comes from a bulk run of its own. The plane waves fade out smoothly around 450 eV in r²SCAN, 360 eV in PBEsol and 570 eV in LAK. The conductance per area, G, is averaged over the electrons' energies at 300 K, with the atoms at rest, and is summed over 1,373 inequivalent k-points in r²SCAN, which the program refined. With G₁ and G₂ the perfect crystals' ballistic conductances, the specific resistance is 1/G − (1/G₁ + 1/G₂)/2, a formula that takes the arriving electrons' directions to be randomised. 1 fΩ m² is 10⁻¹⁵ Ω m².", "structure_found_by": "The clean boundary is flat, ordered and at 0 K. 3,485 trials on interatomic potentials, ranked by the learned potential PET-MAD, proposed its forms. r²SCAN relaxed the best in a periodic bicrystal, whose boundaries are about 13 Å apart, and this is the lowest that ended soundly, or the simplest that ties with it. It was then set between two perfect crystals at r²SCAN's lattice, which were held at the offset of that bicrystal's grains, and r²SCAN relaxed the 20 Å between them again, in a slab with about 7 Å or more of each.", "tests": "On 15 ordered grain boundaries in 11 conductors, 25 Å of each crystal in the slab changed the resistance by at most 0.5%. Relaxing a region about 10 Å thicker around each of those boundaries changed its resistance by at most 2%. As a second code, SIESTA with TBtrans repeated 200 of our smaller ordered boundaries in PBEsol, on the same structures and by the same formula. Of those, 95 had a guest, and 183 were drawn at random. It gave no result on 2 more. Our DFT code's whole resistance differed from SIESTA's by a median 1.3%, and by at most 20%.", "lab_check": "This method missed its lab check. As a share of what measured polycrystals show for each boundary crossed, which is itself uncertain by up to twofold, the median resistance of clean coincidence boundaries was about 90% in Al, 20% in Cu and 20% in Ni. Against less certain measurements it was about 50% in Au and 80% in Mo. Aluminium's coherent twin resisted 9 times as much as in its one measurement, in each of two programs. Earlier studies by this method missed too, as real boundaries in bulk metals resisted more than the calculated ones.", "results": {"r²SCAN": {"specific_resistance_fOhm_m2": 0.0735, "conductance_per_fOhm_m2": 1.903, "perfect_crystal's_ballistic_conductance_per_fOhm_m2": 2.21, "percent_of_channels_reflected": 14.0, "program's_estimate_of_the_k_sum's_error_in_the_conductance_percent": 0.3}, "PBEsol": {"specific_resistance_fOhm_m2": 0.0775, "conductance_per_fOhm_m2": 1.878, "perfect_crystal's_ballistic_conductance_per_fOhm_m2": 2.2, "percent_of_channels_reflected": 14.6, "program's_estimate_of_the_k_sum's_error_in_the_conductance_percent": 0.4}, "LAK": {"specific_resistance_fOhm_m2": 0.0671, "conductance_per_fOhm_m2": 1.945, "perfect_crystal's_ballistic_conductance_per_fOhm_m2": 2.24, "percent_of_channels_reflected": 13.0, "program's_estimate_of_the_k_sum's_error_in_the_conductance_percent": 0.2}}, "range_across_methods_as_percent_of_their_mean": 14.4, "resistivity_that_one_such_boundary_across_a_line_every_10_nm_would_add_uOhm_cm": {"r²SCAN": 0.735, "PBEsol": 0.775, "LAK": 0.671}, "copper_calculated_likewise": {"boundary": "Σ3 (111)[1-10] symmetric tilt boundary", "specific_resistance_fOhm_m2": {"r²SCAN": 0.0266, "PBEsol": 0.0287, "LAK": 0.0271}, "this_boundary's_over_that": {"r²SCAN": 2.8, "PBEsol": 2.7, "LAK": 2.5}}, "the_boundary": {"about": "In r²SCAN, for the clean boundary in the periodic bicrystal. A bond joins atoms within 3.24 Å. An atom is disturbed if its neighbours lie, as a root mean square, over a tenth of the shortest bond from their places in either grain. So small an energy is sensitive to the k-points. ", "lattice_constants_A": [3.801, 3.801, 3.801], "energy_J_m2": 0.133, "excess_volume_A3_per_A2": 0.0, "repeat's_area_A2": 6.3, "the_boundary's_plane_is": "a mirror", "disturbed_atoms_per_nm2": 16.0, "net_bonds_missing_per_nm2": 0.0, "shortest_distances_A": {"bicrystal": {"Rh–Rh": 2.68}, "bulk": {"Rh–Rh": 2.69}}}, "its_electrons": {"method": "r²SCAN", "percent_reflected_at_0.15_eV_below_the_Fermi_level_at_it_and_0.15_eV_above": [15, 14, 13], "least_and_most_Bader_charge_e": {"between_the_crystals": {"Rh": [-0.01, 0.01]}, "in_the_lower_crystal": {"Rh": 0.0}}}, "structure": {"repeat_in_the_plane_A": [[2.6874, 0.0, 0.0], [1.3437, 2.3274, 0.0]], "lower_crystal": {"fills_the_heights_below_A": 3.293, "vectors_A": [[1.3437, -2.3274, 0.0], [2.6874, 0.0, 0.0], [1.3437, -0.7758, 2.1943]], "atoms_A": [["Rh", 2.016, 1.164, 6.584]]}, "atoms_between_A": [["Rh", 3.359, 1.939, 4.395], ["Rh", 2.016, 1.164, 6.589], ["Rh", 0.672, 0.388, 8.784], ["Rh", 3.359, 1.939, 10.969], ["Rh", 2.016, 1.164, 13.168], ["Rh", 3.359, 1.939, 15.368], ["Rh", 0.672, 0.388, 17.553], ["Rh", 2.016, 1.164, 19.747], ["Rh", 3.359, 1.939, 21.942]], "upper_crystal": {"fills_the_heights_above_A": 23.044, "vectors_A": [[-1.3437, 2.3274, 0.0], [-2.6874, 0.0, 0.0], [-1.3437, 0.7758, 2.1943]], "atoms_A": [["Rh", 2.016, 1.164, 19.752]]}}, "run_times": ["r²SCAN relaxation between two leads, in our DFT code (15 atoms): 10 s on 16 vCPUs (AMD EPYC).", "r²SCAN transmission in our DFT code (23 atoms): 115 s on 32 vCPUs (AMD EPYC).", "PBEsol transmission in our DFT code (23 atoms): 78 s on 32 vCPUs (AMD EPYC).", "LAK transmission in our DFT code (23 atoms): 206 s on 32 vCPUs (AMD EPYC)."]}